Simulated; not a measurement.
{"formula": "LiAcCd2O4", "space_group": "Cmcm", "property": "spin–orbit splittings at the band edges", "method": {"name": "r²SCAN with spin–orbit coupling", "program": "dft", "known_error": "In our tests on 11 semiconductors with no atom heavier than tellurium, r²SCAN's split-off energies were typically 5% under the measured ones (in Carrier and Wei, arXiv:cond-mat/0403409), while its gaps are usually too narrow, and its spin splittings have had only one test against measurement (Sakano et al., arXiv:1205.3005)."}, "notes": ["The bands, and so the gap, were made self-consistent with spin–orbit coupling, with no atom moved.", "The crystal has an inversion, which with time reversal keeps every level twofold, so no band's spins are split.", "Coordinates of k are in the reciprocal axes of the conventional cell.", "The remaining notes are on the crystal's structure and ground state.", "The gap of an oxide of Zn, Cd, In or tetravalent Sn in r²SCAN is often half the real one."], "values": {"r²SCAN_gap_without_the_coupling_eV": 1.92, "r²SCAN_gap_with_the_coupling_eV": 1.92, "valence_top_at": "zone-boundary point k = (0, 1, 0)", "conduction_bottom_at": "Γ", "valence_spin_splitting_meV": 0, "valence_spin_splitting_coefficient_α_eV_Å": 0, "conduction_spin_splitting_meV": 0, "conduction_spin_splitting_coefficient_α_eV_Å": 0}, "structure": {"cell": {"a": 3.484, "b": 11.147, "c": 11.079}, "sites": [["Li", "4c", 0, 0.1597, 0.25], ["Cd", "8f", 0, 0.3692, 0.5511], ["Ac", "4c", 0, 0.8912, 0.25], ["O", "4a", 0, 0, 0], ["O", "4c", 0, 0.5641, 0.25], ["O", "8f", 0, 0.2742, 0.1249]], "relaxed_in": "r²SCAN", "starting_structure": "a calculated one from the Alexandria database"}, "ground_state": {"method": "r²SCAN", "program": "dft", "energy_above_hull_meV_per_atom": 33, "magnetic_order": "none"}, "notes_on_the_results": {"notes": ["Without the coupling, the valence edge at the zone-boundary point k = (0, 1, 0) has three levels within 208 meV. With it, the second pair of levels there lies 185 meV lower than the first, and the third 207 meV lower. The closest fit to one threefold level has a split-off energy of 15 meV. That doesn't count as a value, since unrelated levels can fit so small an energy by chance.", "Without the coupling, the conduction edge isn't a threefold level that lies clear of the other bands, so it gets no split-off energy."]}, "run_times": {"this_property": ["r²SCAN+SOC single point with band energies (16 atoms, 48 k-points, with a search for the band edges over many further k-points): 5.2 min on 16 vCPUs (Intel Xeon)."]}}